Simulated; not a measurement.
{"formula": "Cs2Pa3PuO12", "space_group": "R-3m", "property": "band gap", "method": {"name": "HSE06, without phonons or spin–orbit coupling", "program": "dft", "known_error": "We have no test on such magnets, and in our tests on four magnetic dioxides of actinides HSE06 missed the measured gap by 0.3 eV on average."}, "notes": ["Whether the gap is direct is judged in the zone of the magnetic cell, which is twice as large as the crystal's primitive cell and folds its bands.", "Spin–orbit coupling, which is left out, splits a partly filled f shell, and may change this gap markedly.", "The remaining notes are on the crystal's structure and ground state.", "Few compounds of Pa have been made, so a missing competing phase is likelier than usual.", "A partly filled 5f shell has several states in r²SCAN, and a calculation can end in one that is up to 0.1 eV per atom above the lowest, with another gap and another ranking of the magnetic orders.", "r²SCAN puts the filled 5f levels of plutonium too high and the empty ones too low, so the real gap may be much wider than r²SCAN's, as it was by 1.5 to 2 eV in our tests of three dioxides.", "r²SCAN can choose the wrong magnetic order, or give one to a crystal that really has none."], "caution": "The crystal's structure or ground state is in some doubt; see the notes after the results.", "values": {"band_gap_eV": 2.84, "gap_type": "indirect, but nearly direct", "least_direct_gap_eV": 2.87, "band_gap_with_spin_orbit_eV": null}, "structure": {"cell": {"a": 7.973, "c": 19.64}, "sites": [["Cs", "6c", 0, 0, 0.3796], ["Pa", "9d", 0.5, 0, 0.5], ["Pu", "3a", 0, 0, 0], ["O", "18h", 0.119, 0.881, 0.9423], ["O", "18h", 0.1274, 0.8726, 0.1913]], "relaxed_in": "r²SCAN", "starting_structure": "a calculated one from the Alexandria database"}, "ground_state": {"method": "r²SCAN", "program": "dft", "energy_above_hull_meV_per_atom": 27, "band_gap_eV": 1.8, "band_gap_with_spin_orbit_eV": 1.32, "magnetic_order": "antiferromagnetic"}, "notes_on_the_results": {"notes": ["HSE06 with spin–orbit coupling isn't set up here for magnets. The change that the coupling makes in r²SCAN would leave a gap of 2.36 eV, but what it does to this partly filled shell there needn't hold in HSE06.", "The remaining notes are on the crystal's structure and ground state.", "The ground state's moments on plutonium are the spins alone, without the orbital moments that spin–orbit coupling brings. The real moments on plutonium, and their order, may be quite different, or they may vanish.", "The spins lie 8.0 Å or more apart and hardly couple, so they would be paramagnetic at all but the lowest temperatures.", "The ground state's band edges weren't searched for again with spin–orbit coupling, so its gap with that may be too wide."]}, "run_times": {"this_property": ["HSE06 single point with band energies, 2 runs (36 atoms, 16 k-points, bands at 3 k-points, spin-polarised): 5.7 to 6.6 min each on 32 vCPUs.", "PBEsol+U single point, 2 runs (36 atoms, 4 k-points, spin-polarised): 26 to 58 s each on 4 vCPUs (Intel Xeon).", "PBEsol+U search for the lowest filling of the orbitals (36 atoms, 4 k-points, spin-polarised, light settings): 61 s on 4 vCPUs (Intel Xeon).", "Together these used 6.7 vCPU-hours."]}}